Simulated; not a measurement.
{"formula": "Ta3Rh2Ir", "space_group": "P4/mmm", "property": "Bader charges", "method": {"name": "r²SCAN, with Bader's analysis of the density", "program": "our DFT code", "known_error": "In our tests on over 100 crystals, our DFT code's and VASP's mean charges of an element differed by 0.01 e in the median, and by about 0.3 e at most, in perchlorates, where our DFT code's match a calculation with all the electrons."}, "notes": ["Sites are numbered by element in the order of the structure's list, and are given only where an element's atoms differ by 0.05 e or more.", "A Bader charge is not an oxidation state: in a salt it's usually smaller, and in an alloy it also counts how the atoms share the space.", "Our own script averages the atoms' charges, and gives any maximum of the density on a bond between two like atoms of a non-metal or metalloid to those atoms.", "Electrons between the atoms, as in an electride, count as an atom's unless the density has a maximum there.", "The values leave out spin–orbit coupling."], "values": {"mean_charges_e": {"Ta": 1.15, "Rh": -1.08, "Ir": -1.3}, "charges_of_unlike_sites_e": {"Ta1": 1.09, "Ta2": 1.19}, "mean_basin_volumes_Å3": {"Ta": 13.5, "Rh": 17.5, "Ir": 18.8}}, "structure": {"cell": {"a": 2.861, "c": 11.492}, "sites": [["Ta", "1a", 0, 0, 0], ["Ta", "2g", 0, 0, 0.3328], ["Rh", "2h", 0.5, 0.5, 0.1654], ["Ir", "1d", 0.5, 0.5, 0.5]], "relaxed_in": "r²SCAN", "starting_structure": "a calculated one from the Alexandria database"}, "ground_state": {"method": "r²SCAN", "program": "our DFT code", "energy_above_hull_meV_per_atom": 53, "magnetic_order": "none"}, "run_times": {"this_property": ["Our DFT code, r²SCAN single point with Bader charges (6 atoms, 864 k-points): 17 s on 4 vCPUs (AMD EPYC)."]}}